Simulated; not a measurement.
{"material": "amorphous Hf₀.₆Ga₀.₄O₁.₅₄N₀.₁₇ on GaN", "family": "amorphous insulators on GaN and silicon carbide", "design": {"channel": "GaN", "host": "Hf", "guest": "Ga", "share": 0.4, "nitrogen": 0.1}, "what": "one cell of amorphous Hf₀.₆Ga₀.₄O₁.₅₄N₀.₁₇", "formula": "Ga16Hf24N6O63", "method": "Quenched from the melt with the learned potential PET-MAD, which also gave the vibrations, and relaxed with its cell in r²SCAN (our DFT code). The gap with vibrations is from one snapshot, so its difference from the gap at rest is noisy. A gap is at Γ. It passes over one filled level for every 20 anions, and up to as many empty ones that are spread over fewer than ten atoms. The optical permittivity is from r²SCAN in VASP.", "check_against_measurements": {"summary": "Barriers for holes were compared with 18 photoemission values from three groups, mostly of simple oxides on GaN. A change of insulator within one group's values was 0.63 eV off, against 1.03 eV for predicting no change, but among the metal oxides alone it was hardly better than predicting no change. Barriers for electrons failed the same check (1.6 eV off, no better than no change), and oxynitrides, the interface's own dipole and the other properties are unchecked.", "properties": {"barrier for holes": {"bar": "missed, with an error in a change of 0.63 eV, where 0.5 was allowed and predicting no change gives 1.03", "least_change_taken_as_resolved": "0.65 eV"}}, "failed": {"barrier for electrons": "an error in a change of 1.63 eV, against a bar of 0.50 and 1.60 for predicting no change"}}, "known_limit": "Against 12 measured cases on GaN and SiC, ten of this method's conduction edges were within about 0.8 eV, as often high as low. MgO's was about 3 eV too low, and that of an oxide of Al and Ti 1.5 eV too high. So a change in the barrier for electrons between insulators was no better than predicting none.", "caveats": ["By our own rule, a cell is partly crystallised if its cations' strongest Bragg peak is over half a perfect crystal's. Glassy ones have 0.15 to 0.4 of it, and some lie between.", "The hybrid's gaps of these glasses can miss those of real films by about 2 eV either way. Silica's is 9.9 eV against a measured 8.9 (Afanas'ev and Stesmans, 2000), and MgO's barriers on GaN are 2.3 eV for holes and 0.1 for electrons, against a measured 1.2 and 2.8 (Supardan and colleagues, 2019)."], "quench_ps": 14.1, "partly_crystallised": false, "density_g_cm3": 7.376, "optical_permittivity_zz": 3.898, "gap_ev": {"r2scan": 3.506, "hse06": 4.552, "dielectric_dependent_pbe0": 5.357, "dielectric_dependent_pbe0_with_vibrations": 5.103}, "cations": {"Ga": {"anions_around": 4.25, "median_bond_angstrom": 1.881}, "Hf": {"anions_around": 6.083, "median_bond_angstrom": 2.114}}, "largest_force_left_ev_angstrom": 0.046, "structure_from_learned_potential": {"lattice_angstrom": [[11.321, 0.0, 0.0], [0.0, 11.321, 0.0], [0.0, 0.0, 11.321]], "sites_fractional": [["O", 0.5506, 0.7778, 0.1011], ["O", 0.0016, 0.5958, 0.84], ["O", 0.4549, 0.5069, 0.7579], ["O", 0.129, 0.6931, 0.6197], ["N", 0.5232, 0.8677, 0.3424], ["O", 0.6811, 0.8529, 0.8862], ["Hf", 0.1645, 0.1205, 0.3885], ["Hf", 0.2754, 0.6681, 0.5053], ["Hf", 0.4341, 0.1735, 0.2981], ["O", 0.7241, 0.298, 0.3926], ["Hf", 0.915, 0.4535, 0.1875], ["O", 0.6056, 0.086, 0.296], ["N", 0.2335, 0.6492, 0.8228], ["Hf", 0.9247, 0.25, 0.3816], ["Hf", 0.2382, 0.823, 0.78], ["O", 0.9328, 0.4369, 0.375], ["Ga", 0.8686, 0.8036, 0.1406], ["Hf", 0.0652, 0.9911, 0.9091], ["O", 0.6799, 0.6263, 0.3916], ["O", 0.4578, 0.6839, 0.5205], ["Ga", 0.6895, 0.2228, 0.5425], ["Ga", 0.3564, 0.9161, 0.3386], ["Hf", 0.5594, 0.9385, 0.1664], ["O", 0.8332, 0.7391, 0.7346], ["O", 0.9867, 0.9034, 0.2017], ["N", 0.0485, 0.1628, 0.2642], ["Ga", 0.0139, 0.5361, 0.4743], ["O", 0.8722, 0.9275, 0.6099], ["O", 0.3646, 0.076, 0.4461], ["O", 0.2207, 0.3799, 0.7838], ["Ga", 0.8173, 0.7045, 0.3885], ["O", 0.2833, 0.4951, 0.541], ["O", 0.8445, 0.088, 0.3151], ["O", 0.786, 0.4898, 0.7554], ["Hf", 0.6895, 0.2413, 0.2146], ["O", 0.9063, 0.9822, 0.9798], ["Ga", 0.4765, 0.8217, 0.6233], ["N", 0.0425, 0.4557, 0.6257], ["O", 0.8596, 0.4946, 0.0275], ["Ga", 0.1486, 0.2378, 0.1434], ["O", 0.2669, 0.2109, 0.264], ["O", 0.5467, 0.0104, 0.9891], ["O", 0.4894, 0.5721, 0.3024], ["Hf", 0.6034, 0.45, 0.3908], ["Hf", 0.6096, 0.5543, 0.7115], ["Ga", 0.196, 0.5163, 0.1623], ["Ga", 0.8861, 0.406, 0.6645], ["O", 0.4576, 0.4011, 0.9829], ["O", 0.0064, 0.8393, 0.447], ["O", 0.0458, 0.1354, 0.7799], ["Hf", 0.9107, 0.1027, 0.6626], ["N", 0.8455, 0.2614, 0.6046], ["Hf", 0.4842, 0.5056, 0.1342], ["Hf", 0.0993, 0.6741, 0.9759], ["O", 0.4639, 0.9906, 0.7001], ["O", 0.9189, 0.7289, 0.0034], ["O", 0.6281, 0.4656, 0.5634], ["O", 0.2533, 0.2546, 0.0096], ["O", 0.9979, 0.0875, 0.4952], ["O", 0.2451, 0.0189, 0.847], ["O", 0.753, 0.1416, 0.0757], ["O", 0.4861, 0.3208, 0.3718], ["Hf", 0.8308, 0.6047, 0.8987], ["Ga", 0.4206, 0.2485, 0.0125], ["O", 0.1887, 0.5183, 0.9987], ["O", 0.189, 0.952, 0.3337], ["O", 0.7372, 0.0684, 0.5147], ["O", 0.1139, 0.2792, 0.4676], ["O", 0.2825, 0.1976, 0.6535], ["Hf", 0.7309, 0.0107, 0.9565], ["O", 0.3962, 0.0065, 0.2027], ["Ga", 0.1183, 0.5635, 0.7323], ["Hf", 0.7223, 0.8733, 0.7117], ["O", 0.0833, 0.3984, 0.1722], ["O", 0.1297, 0.67, 0.1591], ["Hf", 0.9727, 0.7805, 0.6236], ["O", 0.2866, 0.7627, 0.3524], ["O", 0.4238, 0.6162, 0.0018], ["O", 0.0641, 0.8832, 0.7503], ["O", 0.5727, 0.734, 0.7288], ["Hf", 0.1049, 0.7907, 0.3025], ["O", 0.3121, 0.8219, 0.6163], ["O", 0.7755, 0.0418, 0.7801], ["Ga", 0.5379, 0.7085, 0.3775], ["O", 0.5431, 0.2213, 0.5986], ["Hf", 0.2291, 0.1998, 0.833], ["O", 0.3347, 0.4496, 0.1903], ["O", 0.5117, 0.2206, 0.1398], ["O", 0.7452, 0.9143, 0.1236], ["O", 0.62, 0.875, 0.5655], ["O", 0.7781, 0.864, 0.3795], ["Hf", 0.2042, 0.3557, 0.596], ["Ga", 0.4237, 0.1192, 0.6039], ["Hf", 0.9235, 0.0818, 0.1522], ["Ga", 0.43, 0.0082, 0.8637], ["O", 0.0722, 0.1213, 0.0367], ["Ga", 0.6454, 0.9621, 0.4229], ["O", 0.6392, 0.4191, 0.2014], ["O", 0.1249, 0.6234, 0.3947], ["O", 0.4104, 0.1741, 0.8671], ["O", 0.6511, 0.6049, 0.8978], ["O", 0.3988, 0.8425, 0.8696], ["Hf", 0.3344, 0.5022, 0.8858], ["Ga", 0.8936, 0.9706, 0.4283], ["O", 0.1501, 0.8414, 0.9591], ["N", 0.866, 0.2887, 0.2032], ["Hf", 0.5368, 0.7417, 0.9318], ["O", 0.8914, 0.6732, 0.2458], ["O", 0.8974, 0.645, 0.5197]]}, "structure_after_r2scan": {"lattice_angstrom": [[11.52, 0.308, 0.035], [0.308, 11.15, -0.221], [0.035, -0.221, 11.391]], "sites_fractional": [["O", 0.5567, 0.7339, 0.1222], ["O", 0.0006, 0.5892, 0.8467], ["O", 0.4552, 0.5023, 0.7565], ["O", 0.1313, 0.6794, 0.603], ["N", 0.5313, 0.8623, 0.363], ["O", 0.7221, 0.8021, 0.9042], ["Hf", 0.1571, 0.1238, 0.3711], ["Hf", 0.2893, 0.6512, 0.5162], ["Hf", 0.4373, 0.1619, 0.3101], ["O", 0.7186, 0.3001, 0.3757], ["Hf", 0.9098, 0.4747, 0.174], ["O", 0.6078, 0.0745, 0.2983], ["N", 0.2253, 0.6505, 0.8178], ["Hf", 0.9003, 0.2615, 0.3677], ["Hf", 0.2398, 0.8284, 0.7883], ["O", 0.9464, 0.4329, 0.368], ["Ga", 0.8736, 0.7938, 0.1481], ["Hf", 0.0432, 0.0066, 0.8726], ["O", 0.6882, 0.6154, 0.4173], ["O", 0.4783, 0.662, 0.5481], ["Ga", 0.6737, 0.2554, 0.5445], ["Ga", 0.3645, 0.9134, 0.3562], ["Hf", 0.565, 0.9068, 0.1867], ["O", 0.856, 0.7335, 0.7279], ["O", 0.9838, 0.8816, 0.2257], ["N", 0.0499, 0.1823, 0.2402], ["Ga", 0.0346, 0.5299, 0.4669], ["O", 0.8563, 0.9264, 0.6174], ["O", 0.3676, 0.0677, 0.4536], ["O", 0.2198, 0.3772, 0.8018], ["Ga", 0.8155, 0.6979, 0.3906], ["O", 0.2925, 0.4769, 0.5489], ["O", 0.8426, 0.1006, 0.2659], ["O", 0.7854, 0.503, 0.7378], ["Hf", 0.679, 0.2321, 0.2051], ["O", 0.9125, 0.997, 0.9925], ["Ga", 0.4795, 0.8254, 0.6363], ["N", 0.0491, 0.4535, 0.6212], ["O", 0.8556, 0.5124, 0.0191], ["Ga", 0.1603, 0.2733, 0.1649], ["O", 0.2717, 0.2176, 0.276], ["O", 0.554, 0.9521, 0.9952], ["O", 0.4918, 0.584, 0.3159], ["Hf", 0.591, 0.4475, 0.3851], ["Hf", 0.6002, 0.5517, 0.7036], ["Ga", 0.1974, 0.5394, 0.1686], ["Ga", 0.8912, 0.4155, 0.6482], ["O", 0.4552, 0.4105, 0.9938], ["O", 0.0159, 0.8472, 0.4459], ["O", 0.9853, 0.1164, 0.7468], ["Hf", 0.8919, 0.1019, 0.605], ["N", 0.8423, 0.2799, 0.5703], ["Hf", 0.4871, 0.5396, 0.1347], ["Hf", 0.0966, 0.6826, 0.9714], ["O", 0.4584, 0.9864, 0.7113], ["O", 0.924, 0.7343, 0.0063], ["O", 0.6234, 0.4315, 0.5621], ["O", 0.2582, 0.2694, 0.0381], ["O", 0.9806, 0.0889, 0.4469], ["O", 0.2188, 0.0272, 0.8392], ["O", 0.7395, 0.1463, 0.0566], ["O", 0.486, 0.3139, 0.3775], ["Hf", 0.8234, 0.6254, 0.8869], ["Ga", 0.421, 0.2633, 0.0336], ["O", 0.1985, 0.5317, 0.005], ["O", 0.1985, 0.951, 0.328], ["O", 0.7339, 0.0889, 0.5084], ["O", 0.135, 0.2523, 0.4921], ["O", 0.2874, 0.1918, 0.6823], ["Hf", 0.7373, 0.983, 0.9741], ["O", 0.405, 0.9903, 0.2143], ["Ga", 0.1099, 0.57, 0.7298], ["Hf", 0.7262, 0.8599, 0.7211], ["O", 0.0838, 0.4275, 0.1728], ["O", 0.1271, 0.6932, 0.1584], ["Hf", 0.979, 0.7892, 0.6098], ["O", 0.3004, 0.7614, 0.3779], ["O", 0.4205, 0.6314, 0.9872], ["O", 0.0739, 0.8822, 0.7278], ["O", 0.5751, 0.7437, 0.7437], ["Hf", 0.1254, 0.7875, 0.3159], ["O", 0.3194, 0.8083, 0.626], ["O", 0.7265, 0.017, 0.8055], ["Ga", 0.5492, 0.7066, 0.4073], ["O", 0.5378, 0.2082, 0.6012], ["Hf", 0.2247, 0.204, 0.8696], ["O", 0.3416, 0.4878, 0.1956], ["O", 0.5076, 0.204, 0.1487], ["O", 0.7397, 0.8927, 0.1351], ["O", 0.6238, 0.8722, 0.5744], ["O", 0.7844, 0.8652, 0.3798], ["Hf", 0.2128, 0.3456, 0.6146], ["Ga", 0.4196, 0.1156, 0.6158], ["Hf", 0.9278, 0.1506, 0.1094], ["Ga", 0.4434, 0.0002, 0.8759], ["O", 0.066, 0.1667, 0.9739], ["Ga", 0.6529, 0.9638, 0.4389], ["O", 0.6146, 0.4159, 0.1984], ["O", 0.1467, 0.6084, 0.383], ["O", 0.4017, 0.1589, 0.903], ["O", 0.6427, 0.5915, 0.8873], ["O", 0.3938, 0.8446, 0.8791], ["Hf", 0.334, 0.5093, 0.8857], ["Ga", 0.9067, 0.9655, 0.3506], ["O", 0.1314, 0.8511, 0.9424], ["N", 0.8491, 0.3102, 0.1836], ["Hf", 0.5434, 0.7436, 0.9388], ["O", 0.868, 0.6542, 0.2398], ["O", 0.9153, 0.6465, 0.5043]]}, "run_times": ["r²SCAN and HSE06 on the channel's crystal in our DFT code (4 atoms): 11 s on 16 vCPUs (Intel Xeon).", "melt, quench and vibrations of the glass with PET-MAD, 6 runs (109 atoms): 2,004 to 2,450 s each on 4 vCPUs (AMD EPYC).", "r²SCAN relaxation of the glass in our DFT code, 6 runs (109 atoms): 331 to 1,352 s each on 16 vCPUs (Intel Xeon).", "levels of the glass in our DFT code, once with HSE06 and twice with dielectric-dependent PBE0, 6 runs (109 atoms): 667 to 1,414 s each on 16 vCPUs (Intel Xeon).", "melt and quench of the insulator on the channel with PET-MAD, 10 runs (285 atoms): 552 to 1,284 s each on 16 vCPUs (AMD EPYC, Intel Xeon).", "r²SCAN relaxation of the stack in our DFT code, 10 runs (375 atoms): 332 to 1,032 s each on 16 vCPUs (AMD EPYC, Intel Xeon)."]}